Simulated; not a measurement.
{"formula": "MgZnSe2", "space_group": "P3m1", "property": "surface energy and band edges", "of": {"face": "(1 1 -2 0)", "termination": "MgZnSe2, with MgZnSe2 at 2.04 Å beneath it as cut"}, "method": {"name": "r²SCAN+rVV10 on a slab, with HSE06 for the band edges that are marked so", "program": "dft", "known_error": "In our tests on ten faces, ionisation energies were on average 0.4 eV off in HSE06 and 0.8 in r²SCAN, and up to 1.1 and 1.7 too low (MgO), and seven faces' affinities 0.3 and 0.4 eV off on average, and up to 0.9 and 1.2; the surface energy is untested."}, "notes": ["The cut breaks 4.2 Mg–Se (2.52 Å) and 4.2 Zn–Se (2.49 Å) bonds per nm², for the two new faces together.", "The slab is bare and stoichiometric. A learned potential (PET-OMat) chose its cut and starting positions, from which r²SCAN+rVV10 relaxed it, with its middle held. A reconstruction may have been missed.", "The remaining notes are on the crystal's structure and ground state.", "The gap in r²SCAN+rVV10 is typically 20 to 30% too narrow, by our tests."], "caution": "The crystal's structure or ground state is in some doubt; see the notes after the results.", "structure": {"cell": {"a": 4.086, "c": 6.706}, "sites": [["Mg", "1a", 0, 0, 0], ["Zn", "1b", "1/3", "2/3", 0.4989], ["Se", "1a", 0, 0, 0.6157], ["Se", "1b", "1/3", "2/3", 0.1341]], "relaxed_in": "r²SCAN+rVV10", "starting_structure": "a calculated one from the Open Quantum Materials Database", "slab": {"atoms": 40, "thickness_A": 20.4, "surface_cell": {"a": 6.71, "b": 7.08, "gamma": 90.0}}}, "values": {"surface_energy_J_per_m2": 0.53, "ionisation_energy_eV": 6.16, "electron_affinity_eV": 3.93, "ionisation_energy_hse06_eV": 6.49, "electron_affinity_hse06_eV": 3.71, "gap_at_face_eV": 2.24, "tensile_surface_stress_averaged_over_directions_N_per_m": 0.4, "outer_atoms_move_out_from_slab_middle_A": {"Mg": -0.3, "Zn": -0.56, "Se": {"least": 0.03, "greatest": 0.27}}}, "ground_state": {"method": "r²SCAN+rVV10", "program": "dft", "energy_above_hull_meV_per_atom": 33, "magnetic_order": "none"}, "notes_on_the_results": {"notes": ["The remaining notes are on the crystal's structure and ground state.", "Another structure of this formula, one from Alexandria in space group Pna2_1, lies 9 meV per atom below the crystal."]}, "run_times": {"this_property": ["The learned potential PET-OMat, first guess at the structure, which DFT may not use (4 atoms): 10 s on 4 vCPUs (AMD EPYC).", "The learned potential PET-OMat, screening and relaxations of candidate slabs, 4 runs (at most 128 atoms): from 25 s (1 face) to 1.9 min (12 faces) on 16 vCPUs, summing to 4.2 min.", "r²SCAN+rVV10 relaxation in a fixed cell, 6 runs (cell with vacuum): from 16 s (16 atoms, 12 k-points, 4 steps) to 3.5 min (72 atoms, 4 k-points, 9 steps) on 16 vCPUs (Intel Xeon), summing to 6.5 min.", "r²SCAN+rVV10 single point, 10 runs (cell with vacuum): from 13 s (24 atoms, 15 k-points) to 3.7 min (40 atoms, 56 k-points) on 16 vCPUs (Intel Xeon), summing to 11 min.", "r²SCAN+rVV10 single point, 8 runs: from 11 s (4 atoms, 108 k-points) to 2.5 min (4 atoms, 2,128 k-points) on 4 vCPUs (Intel Xeon), summing to 5.0 min.", "r²SCAN+rVV10 single point with band energies, 3 runs (cell with vacuum): from 49 s (24 atoms, 15 k-points, bands at 26 k-points) to 3.5 min (72 atoms, 9 k-points, bands at 17 k-points) on 16 vCPUs (Intel Xeon), summing to 5.4 min.", "r²SCAN+rVV10 single point with band energies, 2 runs (4 atoms, bands at 1 k-point): 8 s (75 k-points) and 10 s (144 k-points) on 4 vCPUs (Intel Xeon).", "HSE06 single point (4 atoms, 144 k-points): 8 s on 16 vCPUs (AMD EPYC).", "HSE06 single point, 3 runs (cell with vacuum): from 29 s (16 atoms, 6 k-points) to 2.1 min (48 atoms, 4 k-points) on 16 vCPUs (Intel Xeon), summing to 3.5 min.", "Together these used 8.6 vCPU-hours.", "These runs were for 4 cuts of its faces together."]}}